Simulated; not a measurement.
{"material": "amorphous SiO₂/largely crystalline HfO₂ with an oxide layer of 50% Dy and 50% Hg", "family": "dipole layers between amorphous silica and largely crystalline hafnia", "design": {"dopant": "Hg", "codopant": "Dy", "share": 50}, "added_cations_1e14_per_cm2": {"Dy": 3.63, "Hg": 3.63}, "method": "Learned potentials made this structure. NEP89 quenched the two films, and PET-MAD relaxed them, and then, with every mass set to 25 u, melted the middle of the stack at 5000 K, held it at 3200 K for 4.5 ps, cooled it to 1400 K in 9 ps and then to 100 K, and relaxed it. r²SCAN in our DFT code at 500 eV (PAW, Γ point, dipole correction) then relaxed it for up to 12 steps, towards 0.12 eV/Å. Atoms tagged 0 stayed where the potentials put them, and those tagged 2 moved as one body. The undoped stacks' and crystalline oxides' values were calculated beforehand in our DFT code, with the same PAW files. A threshold shift is the vacuum step of a blank, which is the same stack with a layer of HfO₂, less this stack's. The learned potential is poor for open 4f shells, so it melted Y in place of Dy, and only the DFT relaxation tells the two apart. There Dy is trivalent, with its 4f electrons held in the core, so their levels are left out of the gap.", "check_against_measurements": "This method missed its check: for six elements, differences between mean shifts were 0.32 V off, where 0.25 was allowed and predicting no change gives 0.44. That supports a large change's direction, and not its size. The other quantities are unchecked. Measured with Dy alone, in other stacks: about −0.25 V from a 1 nm cap, of which an unknown share reached the interface (Van Elshocht et al., Journal of Vacuum Science and Technology B 27, 209, 2009). No measured shift was compared for Hg.", "limits": "There is no silicon channel, gate metal or fixed charge, and the layer was put at the interface by hand. The potentials have no explicit long-range electrostatics. PET-MAD's energies favour large dipoles more than r²SCAN's do, so it probably exaggerates differences between layers. The slab's free faces can set its gap. The melt's height is fixed by an assumed volume for each oxide, which the added thickness mostly repeats.", "note": "This is one small glass. Its step scatters from glass to glass by 0.6 to 1.2 V, depending on the layer, so only the mean of many is a prediction. A state's shares are as our DFT code divides it among the atoms, and another division would give other shares.", "caution": "Some of these results are doubtful; see the notes after them.", "zero_of_the_shifts": "The blank only adds HfO₂ to HfO₂, which should shift nothing, yet its vacuum step lies 0.26 ± 0.05 V from that of the stack with no layer, for an unknown cause. So the zero of these shifts is unsure by about that much, and those from the blank were mostly more negative than the measured ones.", "r2SCAN": {"vacuum_step_hafnia_less_silica_eV": -0.911, "slab_gap_eV": 2.895, "highest_filled_state_shares": {"Si": 0.01, "O": 0.88, "Hf": 0.02, "Hg": 0.09, "Dy": 0.01}, "lowest_empty_state_shares": {"Si": 0.03, "O": 0.49, "Hf": 0.03, "Hg": 0.43, "Dy": 0.02}, "threshold_shift_V": 0.29, "largest_force_left_eV_per_angstrom": 0.561, "dopants": {"Dy": {"effective_coordination_number": 5.45, "oxygen_bond_angstrom": 2.269, "share_of_its_oxygens_on_Si": 0.47, "share_of_its_oxygens_on_Hf": 0.68}, "Hg": {"effective_coordination_number": 2.8, "oxygen_bond_angstrom": 2.114, "share_of_its_oxygens_on_Si": 1.0, "share_of_its_oxygens_on_Hf": 0.3}}, "Si_O_Si_bridges": 38, "oxygens_on_one_Si": 20, "O_O_bonds": 0}, "structure_from_the_learned_potentials": {"cell_angstrom": [10.5, 10.5, 29.0], "elements": "Si O O Si Si O O O O Si O O O Si O Si O Si O O O O Si O Si Si Si Si O O Si O O O Si Si Si Si O O O O Si O O O Si O O O O O O O O Si O O O O O O O O O Si O Si O Si O Si O O O Hf O O Hf O Hf Hf Hf O O Hf Hf O Hf O O O Hf O Hf O O O O O Hf Hf O O Hf O Hf O O O O O O Hf Hf O O Hf O O O O O Hf O Hf O O O Hf O Hf O O O Hf Hf O O Hf O O O O O O O Hg Hg O O O Dy O Dy Dy Hg Dy O O Hg O", "tags": "011110101110101011011100011100110011010010000101001111111101111000100001212211212121211222211211112122212211112111122122121122222212211212112121111111111111111111", "positions_angstrom": [[6.169, 8.598, 8.406], [0.921, 10.115, 11.336], [9.917, 3.203, 9.528], [9.935, 9.97, 10.79], [5.754, 2.562, 15.911], [3.147, 6.063, 6.647], [1.762, 7.382, 11.429], [7.966, 6.501, 5.904], [5.493, 8.507, 9.89], [7.897, 5.964, 11.712], [9.856, 0.717, 14.126], [3.481, 0.656, 8.067], [4.316, 4.943, 13.523], [1.668, 5.991, 7.337], [6.096, 9.929, 12.138], [1.436, 3.488, 6.038], [7.876, 9.54, 14.362], [2.208, 10.42, 18.102], [7.749, 8.847, 8.598], [9.788, 3.533, 14.842], [5.068, 0.746, 10.121], [7.48, 9.134, 18.389], [9.06, 3.06, 6.384], [9.16, 4.525, 7.028], [2.323, 1.757, 8.255], [9.773, 4.16, 10.798], [4.884, 5.468, 12.113], [1.516, 6.187, 10.344], [2.502, 4.258, 5.025], [5.231, 5.897, 5.247], [8.751, 7.815, 9.337], [8.215, 4.538, 10.975], [0.892, 1.212, 8.776], [1.892, 6.64, 8.817], [5.107, 9.769, 10.893], [0.349, 3.56, 13.637], [6.396, 6.218, 6.391], [9.3, 9.81, 13.622], [6.425, 4.864, 7.328], [9.197, 1.808, 7.417], [8.771, 5.995, 13.089], [5.918, 7.503, 7.247], [6.14, 3.351, 6.751], [2.119, 2.193, 6.702], [5.834, 2.175, 7.821], [3.023, 2.801, 9.335], [3.899, 4.96, 5.674], [3.612, 9.371, 11.457], [10.445, 3.09, 5.443], [4.702, 3.563, 6.002], [3.083, 8.058, 13.768], [3.165, 2.758, 12.069], [2.345, 4.869, 10.705], [10.284, 3.348, 12.116], [6.423, 5.842, 12.32], [3.36, 3.632, 10.697], [4.808, 4.336, 10.91], [9.21, 0.676, 9.931], [7.493, 2.953, 5.869], [4.195, 6.836, 11.662], [8.03, 7.141, 10.628], [10.019, 8.652, 9.842], [1.352, 4.851, 13.57], [9.209, 6.753, 8.235], [0.376, 6.528, 6.417], [5.028, 0.92, 8.485], [8.953, 9.722, 12.042], [9.854, 1.72, 8.9], [5.696, 10.062, 7.985], [9.309, 6.097, 6.787], [1.32, 4.409, 7.398], [3.156, 7.967, 12.167], [7.313, 10.175, 22.157], [8.851, 7.483, 16.186], [2.059, 2.44, 23.923], [5.563, 3.811, 22.448], [1.427, 2.405, 14.127], [0.369, 5.664, 18.282], [3.815, 6.395, 23.55], [9.276, 10.26, 16.798], [2.063, 3.81, 22.45], [7.284, 7.519, 19.798], [9.062, 9.061, 22.45], [4.214, 6.452, 17.636], [5.566, 5.25, 23.974], [7.243, 2.342, 19.891], [0.536, 7.175, 19.9], [7.312, 7.649, 21.966], [0.315, 6.396, 23.55], [0.31, 7.648, 21.966], [9.063, 7.691, 23.923], [5.496, 8.881, 20.193], [0.217, 2.315, 19.743], [5.565, 10.5, 23.973], [3.116, 3.597, 14.396], [1.604, 10.411, 16.591], [9.003, 8.804, 20.41], [10.268, 3.015, 17.961], [2.06, 7.69, 23.925], [5.62, 1.238, 19.794], [2.062, 9.06, 22.452], [7.315, 6.396, 23.549], [3.808, 7.648, 21.967], [5.518, 6.389, 19.904], [0.313, 1.147, 23.548], [0.313, 10.174, 22.16], [2.35, 5.381, 17.648], [5.763, 4.112, 16.409], [1.99, 3.16, 20.264], [5.605, 3.713, 20.3], [0.309, 2.398, 21.964], [3.272, 9.088, 18.134], [4.382, 2.243, 15.073], [9.397, 9.935, 18.827], [9.037, 4.89, 18.626], [9.063, 10.499, 23.974], [3.806, 2.398, 21.964], [3.898, 2.539, 19.795], [0.315, 4.925, 22.16], [2.064, 10.499, 23.974], [0.231, 8.452, 18.426], [5.56, 2.441, 23.919], [9.152, 3.649, 20.314], [5.668, 4.963, 18.357], [2.066, 5.248, 23.975], [3.813, 1.147, 23.548], [9.06, 2.441, 23.919], [3.813, 4.924, 22.16], [5.561, 7.691, 23.922], [9.063, 3.812, 22.448], [2.419, 4.152, 16.117], [7.314, 1.148, 23.546], [3.812, 10.174, 22.16], [7.37, 3.633, 18.409], [9.093, 6.322, 20.058], [5.562, 9.062, 22.449], [3.802, 7.638, 19.786], [7.308, 2.4, 21.963], [8.897, 1.138, 19.75], [7.669, 8.962, 16.232], [9.064, 5.25, 23.974], [6.082, 1.386, 16.963], [7.314, 4.927, 22.158], [1.932, 6.944, 16.37], [2.069, 8.646, 20.416], [5.647, 8.897, 16.359], [6.915, 2.491, 14.665], [6.471, 0.978, 13.319], [7.76, 4.422, 14.199], [3.315, 1.063, 18.486], [3.822, 3.998, 18.468], [7.41, 6.162, 18.206], [0.32, 8.366, 16.238], [10.452, 8.704, 14.05], [0.03, 1.636, 15.913], [5.343, 10.251, 18.216], [2.003, 1.141, 11.821], [3.828, 7.853, 15.876], [10.499, 5.613, 10.552], [2.352, 6.216, 19.666], [0.493, 6.747, 13.574], [0.883, 0.439, 19.023]]}, "structure_after_r2SCAN": {"cell_angstrom": [10.5, 10.5, 29.0], "elements": "Si O O Si Si O O O O Si O O O Si O Si O Si O O O O Si O Si Si Si Si O O Si O O O Si Si Si Si O O O O Si O O O Si O O O O O O O O Si O O O O O O O O O Si O Si O Si O Si O O O Hf O O Hf O Hf Hf Hf O O Hf Hf O Hf O O O Hf O Hf O O O O O Hf Hf O O Hf O Hf O O O O O O Hf Hf O O Hf O O O O O Hf O Hf O O O Hf O Hf O O O Hf Hf O O Hf O O O O O O O Hg Hg O O O Dy O Dy Dy Hg Dy O O Hg O", "tags": "011110101110101011011100011100110011010010000101001111111101111000100001212211212121211222211211112122212211112111122122121122222212211212112121111111111111111111", "positions_angstrom": [[6.169, 8.598, 8.406], [0.826, 10.128, 11.383], [9.882, 3.211, 9.497], [9.873, 9.944, 10.767], [5.779, 2.594, 15.698], [3.147, 6.063, 6.647], [1.678, 7.368, 11.397], [7.966, 6.501, 5.904], [5.47, 8.495, 9.87], [7.818, 5.952, 11.71], [9.664, 0.768, 13.982], [3.481, 0.656, 8.067], [4.164, 5.058, 13.5], [1.668, 5.991, 7.337], [5.944, 9.843, 12.169], [1.436, 3.488, 6.038], [7.831, 9.42, 14.296], [2.207, 10.416, 17.913], [7.749, 8.847, 8.598], [9.627, 3.582, 14.794], [5.07, 0.737, 10.118], [7.494, 9.12, 18.247], [9.06, 3.06, 6.384], [9.16, 4.525, 7.028], [2.323, 1.757, 8.255], [9.672, 4.178, 10.752], [4.808, 5.513, 12.092], [1.455, 6.167, 10.317], [2.502, 4.258, 5.025], [5.231, 5.897, 5.247], [8.732, 7.8, 9.344], [8.117, 4.557, 10.91], [0.892, 1.212, 8.776], [1.892, 6.64, 8.817], [5.04, 9.745, 10.86], [0.184, 3.611, 13.582], [6.396, 6.218, 6.391], [9.212, 9.808, 13.532], [6.425, 4.864, 7.328], [9.197, 1.808, 7.417], [8.72, 6.008, 13.056], [5.918, 7.503, 7.247], [6.14, 3.351, 6.751], [2.119, 2.193, 6.702], [5.834, 2.175, 7.821], [3.012, 2.81, 9.328], [3.899, 4.96, 5.674], [3.5, 9.379, 11.318], [10.445, 3.09, 5.443], [4.702, 3.563, 6.002], [3.043, 8.097, 13.668], [3.122, 2.754, 12.07], [2.249, 4.839, 10.732], [10.156, 3.363, 12.066], [6.351, 5.84, 12.356], [3.302, 3.637, 10.698], [4.737, 4.364, 10.908], [9.199, 0.672, 9.914], [7.493, 2.953, 5.869], [4.144, 6.872, 11.572], [7.986, 7.137, 10.624], [10.017, 8.634, 9.818], [1.204, 4.887, 13.507], [9.209, 6.753, 8.235], [0.376, 6.528, 6.417], [5.028, 0.92, 8.485], [8.835, 9.655, 11.96], [9.854, 1.72, 8.9], [5.696, 10.062, 7.985], [9.309, 6.097, 6.787], [1.32, 4.409, 7.398], [3.08, 7.987, 12.07], [7.318, 10.145, 21.975], [8.972, 7.337, 16.031], [2.064, 2.409, 23.74], [5.568, 3.781, 22.265], [1.265, 2.444, 14.06], [0.394, 5.629, 18.149], [3.82, 6.364, 23.368], [9.257, 10.158, 16.636], [2.068, 3.779, 22.268], [7.295, 7.51, 19.629], [9.067, 9.031, 22.268], [4.244, 6.416, 17.484], [5.571, 5.219, 23.791], [7.247, 2.321, 19.711], [0.548, 7.142, 19.729], [7.317, 7.619, 21.784], [0.32, 6.366, 23.368], [0.315, 7.618, 21.783], [9.068, 7.66, 23.741], [5.493, 8.858, 20.005], [0.218, 2.304, 19.567], [5.57, 10.469, 23.791], [2.988, 3.618, 14.265], [1.564, 10.441, 16.424], [9.024, 8.773, 20.235], [10.228, 2.994, 17.794], [2.065, 7.659, 23.743], [5.632, 1.211, 19.629], [2.067, 9.03, 22.269], [7.32, 6.366, 23.367], [3.813, 7.618, 21.784], [5.537, 6.361, 19.746], [0.318, 1.116, 23.366], [0.318, 10.143, 21.977], [2.369, 5.357, 17.504], [5.994, 4.204, 16.129], [2.006, 3.152, 20.059], [5.611, 3.692, 20.12], [0.314, 2.367, 21.781], [3.269, 9.079, 17.927], [4.323, 2.37, 14.984], [9.419, 9.908, 18.668], [9.042, 4.887, 18.45], [9.068, 10.469, 23.791], [3.812, 2.367, 21.782], [3.913, 2.512, 19.601], [0.32, 4.895, 21.978], [2.069, 10.468, 23.792], [0.251, 8.426, 18.265], [5.565, 2.41, 23.737], [9.158, 3.633, 20.137], [5.689, 4.974, 18.227], [2.071, 5.218, 23.793], [3.818, 1.116, 23.366], [9.065, 2.41, 23.737], [3.818, 4.894, 21.978], [5.566, 7.66, 23.739], [9.068, 3.781, 22.265], [2.315, 4.103, 16.011], [7.319, 1.117, 23.364], [3.817, 10.143, 21.978], [7.374, 3.643, 18.247], [9.09, 6.297, 19.881], [5.568, 9.031, 22.267], [3.807, 7.636, 19.601], [7.314, 2.37, 21.781], [8.901, 1.12, 19.567], [7.713, 8.767, 16.133], [9.069, 5.219, 23.791], [6.017, 1.481, 16.845], [7.319, 4.896, 21.975], [1.97, 6.915, 16.26], [2.081, 8.623, 20.23], [5.691, 8.798, 16.254], [6.884, 2.47, 14.463], [6.496, 0.933, 13.224], [7.627, 4.786, 14.686], [3.327, 1.037, 18.315], [3.899, 3.931, 18.217], [7.412, 6.188, 18.009], [0.404, 8.381, 16.086], [10.445, 8.784, 13.936], [-0.083, 1.609, 15.777], [5.341, 10.25, 18.01], [1.892, 1.176, 11.808], [3.861, 7.805, 15.712], [10.425, 5.62, 10.498], [2.383, 6.184, 19.516], [0.369, 6.782, 13.52], [0.889, 0.434, 18.854]]}, "notes_on_the_results": {"known_limit": "Where our DFT code holds a lanthanide's 4f shell in the core, it uses pslibrary's PAW files with an added f projector. That projector was set by agreement with VASP, so a repeat in VASP isn't wholly independent. "}, "run_times": ["melt and quench of 2 cells with the learned potential PET-MAD, 64 runs (162 atoms): 2,277 to 5,205 s each on 4 vCPUs (AMD EPYC, Intel Xeon).", "r²SCAN relaxation in our DFT code, 122 runs (162 atoms): 187 to 1,549 s each on 16 vCPUs (AMD EPYC, Intel Xeon).", "HSE06 single point in our DFT code, 3 runs (162 atoms): 560 to 1,473 s each on 16 vCPUs (AMD EPYC, Intel Xeon)."]}